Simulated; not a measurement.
{"fragment": "SiF2I", "formula": "SiF2I", "face": "δ-Ni₂Si(100)", "about": "Part of a network of reactions for the thermal atomic layer deposition of Ni2Si on itself. The slab was cut from the crystal at rev-vdW-DF2's lattice (a = 5.016, b = 3.715, c = 7.040 Å), and is 6.9 Å thick, with its lowest 44% of atoms held and Ni outermost. In rev-vdW-DF2 it had the lowest surface energy, by only 1 to 3%, of 57 endings of 9 low-index faces that aren't polar, each in its smallest cell, at chemical potentials midway between those of the film's equilibria with its two neighbouring solids. In rev-vdW-DF2's tests of this slab with Cl, CO and an adatom, a finer k-mesh than the energies' moved an energy of adsorption by up to 0.007 eV (0.5%), a wider cell (where the site was the same) by 0.009 eV (0.7%), and more held layers by 0.07 eV (5.0%), where the percentages are of those energies' mean size. The film is taken to be this form of the crystal, though it may grow in another, or be amorphous.", "method": "Plane-wave PAW DFT. rev-vdW-DF2 made the structures and vibrations, from starts that learned potentials proposed, and r²SCAN+rVV10, optB88-vdW and RPBE are single points on those structures. optB88-vdW is close kin to rev-vdW-DF2, so their agreement shows little, and RPBE has no dispersion, so it binds large fragments too weakly. A star marks what is adsorbed. Each fragment is alone in its cell on a clean face, where a film that grows is crowded and rough. Energies are electronic, with no zero-point energy unless they say so. The slab is Ni48Si24, with its lowest 32 atoms held, in a cell of 1.05 nm² by 22.5 Å, with a dipole correction. Its k-mesh is 2×2 shifted for structures and 3×3 for energies, which are extrapolated from a Gaussian smearing of 0.2 eV. Each energy had a search for lower electronic states. rev-vdW-DF2's also tested for a magnet, and the other methods have spin only where it found one. Free molecules and solids were relaxed in rev-vdW-DF2 too, in cells and meshes of their own, and each method has one cutoff for them and the slab. Atoms count as bonded within 1.22 times the sum of their covalent radii plus 0.1 Å, and hollows of different stacking aren't told apart. Wavenumbers are with the slab held still, so by the reduced mass the stretch of a bond to one of its atoms is too low, by up to about half where that atom is much the lighter.", "search": "The learned potential PET-MAD relaxed 112 starts, which were made by docking it at random sites. It then tried 64 changes to the lowest. Another learned potential relaxed 144 more starts. DFT relaxed 6 of the proposed structures.", "known_errors": ["Against 9 binding energies of H, O and small molecules on Ru, Rh and Ir, derived from measurements, the mean absolute error was 0.33 eV (29% of the mean size) in rev-vdW-DF2, 0.49 (43%) in r²SCAN+rVV10, 0.33 (29%) in optB88-vdW and 0.29 (25%) in RPBE. In rev-vdW-DF2, all of them were too strong. RPBE's error is mostly that of NH₃ and two alkanes, which it binds too weakly or not at all. In rev-vdW-DF2, 7 differences between them of over 0.2 eV (0.61 on average) were 25% off, and 100% had the right sign. So rev-vdW-DF2 missed our pass mark (0.2 eV and 25%, with differences under 50% off and 85% right in sign). Trends between faces are barely tested. No measured case had a halogen, a precursor or a large ligand, or was on Mo or a compound.", "A random 75 early fragments were searched again, about three times as hard and from another seed. In rev-vdW-DF2 that found a state over 0.1 eV lower (3% of a mean formation energy) in 6 of them, by at most 0.8 eV. The larger ones among them had had about 50 to 65 starts on PET-MAD, where later ones have 112."], "first_starts_that_became_something_else_on_PET-MAD": {"SiF2* + I*": 44, "SiFI* + F*": 1}, "formation_energy_eV": {"reaction": "2 HF(g) + SiH4(g) + HI(g) → SiF2I* + 3.5 H2(g)", "rev-vdW-DF2": -5.19, "r²SCAN+rVV10": -5.56, "optB88-vdW": -5.24, "RPBE": -4.0, "range": "1.56 eV, 31% of their mean size (0.37 eV without RPBE)", "signs": "agree"}, "in_rev-vdW-DF2": {"bonded": "Si to 2 Ni; I to 2 Ni", "bonds_to_the_slab_Å": {"Si2–Ni(s)": [2.17, 2.37], "I4–Ni(s)": [2.57, 2.6]}, "own_bonds_Å": {"F1–Si2": 1.6, "Si2–F3": 1.6}, "bader_charge_e": 0.05, "bader_charges_e": {"F1": -0.85, "Si2": 1.94, "F3": -0.86, "I4": -0.18}, "work_function_eV": {"clean": 4.95, "with_it": 5.26}, "d_band_centre_of_the_bonded_atoms_when_clean_eV": -1.43, "largest_move_of_a_slab_atom_Å": 0.41, "wavenumbers_cm-1": "36 41 81 87 110 130 160 188 242 368 823 858", "poses_and_their_eV_above_it_on_the_structures_mesh": [["Si to 2 Ni; I to 2 Ni", 0.0], ["Si to 2 Ni; I to 1 Ni", 0.28], ["Si to 2 Ni; I to 2 Ni", 0.28]], "structure_Å": "F1 0.00 0.00 2.62; Si2 0.90 -0.77 1.54; F3 2.21 -1.15 2.38; I4 0.34 -3.91 1.95; Ni(s) 1.12 -0.26 -0.55; Ni(s) -0.42 -2.18 0.17; Ni(s) 1.94 -4.58 0.05"}, "notes_on_the_results": {"doubts": ["It is 0.28 eV higher in rev-vdW-DF2 in the lowest pose found with no bond past the usual limit."]}, "run_times": ["a search for a fragment's poses with the learned potential PET-MAD (76 atoms): 467 s on 16 vCPUs (AMD EPYC).", "relaxations with a learned potential, and not DFT (76 atoms): 30 s on one shared H100.", "rev-vdW-DF2 relaxation of a slab, 7 runs (72 to 76 atoms): 23 to 275 s each on 16 vCPUs (AMD EPYC, Intel Xeon).", "rev-vdW-DF2 single point on a slab, with a search for lower electronic states, 3 runs (72 to 76 atoms): 21 to 204 s each on 16 vCPUs (AMD EPYC).", "r²SCAN+rVV10 single point on a slab, with a search for lower electronic states, 2 runs (72 to 76 atoms): 89 to 136 s each on 16 vCPUs (AMD EPYC).", "optB88-vdW single point on a slab, with a search for lower electronic states, 2 runs (72 to 76 atoms): 32 to 153 s each on 16 vCPUs (AMD EPYC, Intel Xeon).", "RPBE single point on a slab, with a search for lower electronic states, 2 runs (72 to 76 atoms): 26 to 154 s each on 16 vCPUs (AMD EPYC, Intel Xeon).", "rev-vdW-DF2 force constants of an adsorbate by finite differences in the DFT code (76 atoms): 615 s on 16 vCPUs (Intel Xeon)."]}